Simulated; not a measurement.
{"formula": "Pt", "space_group": "Fm-3m", "property": "sound speeds, the Debye temperature, and rough estimates of the thermal conductivity", "method": {"name": "Christoffel's equation for sound, starting from the crystal as relaxed in r²SCAN", "program": "VASP 6.6.1", "run_in": "r²SCAN", "by_quantity": ["Debye temperature, longitudinal speed of sound, transverse speed of sound: r²SCAN, from the elastic constants"], "in_general": "The elastic constants, from strained cells in the ground state's own method, give the speeds and the Debye temperature. Cahill's model gives the conductivity of a glass, and Slack's formula a rough one for the crystal, with no scattering calculated and the anharmonicity guessed from Poisson's ratio. In our test on 51 measured crystals, with r²SCAN's elastic constants, Slack's was typically off by a factor of 2.6, either way. The ground state's own program gives the stresses. Our own scripts fit the elastic constants to them, and apply the published formulas."}, "structure": {"cell": {"a": 3.94}, "sites": [["Pt", "4a", 0, 0, 0]], "relaxed_in": "r²SCAN", "starting_structure": "a measured one from the Crystallography Open Database"}, "values": {"longitudinal_sound_speed_of_a_polycrystal_in_km/s": 3.99, "shear_sound_speed_of_a_polycrystal_in_km/s": 1.53, "Debye_mean_of_the_sound_speeds_in_km/s": 1.74, "highest_sound_speed_in_any_direction_in_km/s": 4.03, "lowest_sound_speed_in_any_direction_in_km/s": 1.44, "acoustic_impedance_of_a_polycrystal_in_MRayl": 84.6, "Debye_temperature_from_the_elastic_constants_in_K": 209, "least_lattice_thermal_conductivity_at_300_K_by_Cahill's_model_in_W/(m_K)": 0.6, "lattice_thermal_conductivity_at_300_K_by_Slack's_formula_in_W/(m_K)": null}, "notes_on_the_results": {"notes": ["Sound, from the elastic constants by VASP's r²SCAN: in a polycrystal 3.99 km/s lengthwise and 1.53 in shear, from a bulk modulus of 271 GPa, a shear modulus of 49.9 GPa and a density of 21.18 g/cm³. Its acoustic impedance is 84.6 MRayl.", "The three waves' speeds in km/s are 3.94, 1.60 and 1.60 along a. Over all directions they range from 1.44 to 4.03.", "Debye temperature: 209 K, from a mean speed of 1.74 km/s, which is over the single crystal's directions and weights the slowest waves most.", "Cahill's model gives 0.60 W/(m K) at 300 K for the conductivity that its lattice would have as a glass, which is roughly the least that it could have.", "In r²SCAN it is a metal, whose electrons carry and scatter heat, so Slack's estimate is left out."]}, "run_times": {"this_calculation": ["The learned potential PET-OMat, finite-difference Hessian to precondition DFT's relaxation, 2 runs (1 atom): 1 s each on 4 vCPUs (AMD EPYC).", "VASP, r²SCAN relaxation in a fixed cell for the elastic constants, 2 runs (1 atom, 29×29×29 k-mesh, 1 step): 2.1 to 3.3 min each on 16 vCPUs.", "Together these used 87 vCPU-minutes."]}}